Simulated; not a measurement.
{"formula": "AmZnSbO", "space_group": "P4/nmm", "property": "electric field gradients and quadrupole couplings", "method": {"name": "r²SCAN", "program": "dft", "known_error": "In our tests on 74 crystals, none a known magnet or with a U, 83 quadrupole couplings lay typically 10% from the measured ones, but small ones can be far off, and in four salts with nearly degenerate d orbitals Fe's Mössbauer splittings were mostly 1.6 to 3 times too large."}, "notes": ["The gradients are for atoms at rest. Vzz is the tensor's principal value of largest size. A coupling is the size of eQVzz/h, for the isotope's tabulated quadrupole moment Q (Stone, IAEA, INDC(NDS)-0833, 2021).", "Spin–orbit coupling is left out, which can move the gradients at and beside Am and Sb. In our tests it moved some heavy elements' by next to nothing, and Bi's in Bi₂Se₃ by over half.", "The gradients are those of the magnetic state, whose order, uneven filling of the orbitals or slight distortion can give a site a gradient or an asymmetry that the structure's symmetry forbids. Where it makes a site's atoms differ, the largest is given. An NQR line leaves out the hyperfine field of that order, which would split it.", "The remaining notes are on the crystal's structure and ground state.", "Nearly all the compounds of Am from which the hull is built are copies of like elements' compounds, so a missing competing phase is likelier than usual.", "A partly filled 5f shell has several states in r²SCAN, and a calculation can end in one that is up to 0.1 eV per atom above the lowest, with another gap and another ranking of the magnetic orders. In our tests, r²SCAN's volumes for metals with moments on americium ran from 4 to 15% too large. In our tests against measurement, r²SCAN bound trivalent americium too weakly, by about 0.8 eV for each Am atom, and tetravalent by 0.4. So it can make americium divalent where it really isn't.", "The ground state's moments on americium are the spins alone, without the orbital moments that spin–orbit coupling brings. In trivalent americium, the usual kind, the orbital moment cancels the spin, so americium may really have no moment.", "DFT can miss strong correlation in the 5f bands of americium, so the real states at the Fermi level may be quite different.", "r²SCAN can give a metal moments that are too large, or that the real one lacks, and can choose the wrong order."], "caution": "Some of these results are doubtful; see the notes after them.", "structure": {"origin_choice": 2, "cell": {"a": 4.092, "c": 9.951}, "sites": [["Am", "2c", 0.25, 0.25, 0.3857], ["Zn", "2a", 0.75, 0.25, 0], ["Sb", "2c", 0.25, 0.25, 0.8219], ["O", "2b", 0.75, 0.25, 0.5]], "relaxed_in": "r²SCAN", "starting_structure": "a guess, made by putting other elements into another crystal's structure, with its cell estimated from like compounds, by learned potentials and a fit to DFT's volumes"}, "values": {"sites": {"Am": {"Vzz_1e21_V_per_m2": null}, "Zn": {"Vzz_1e21_V_per_m2": -0.87, "asymmetry": 0.0, "isotope": "67Zn", "quadrupole_coupling_size_MHz": 2.57, "highest_NQR_line_MHz": 0.772}, "Sb": {"Vzz_1e21_V_per_m2": -3.96, "asymmetry": 0.0, "Vzz_axis": "along c", "isotope": "121Sb", "quadrupole_coupling_size_MHz": 52.0, "highest_NQR_line_MHz": 15.6}, "O": {"Vzz_1e21_V_per_m2": -1.05, "asymmetry": 0.0, "isotope": "17O", "quadrupole_coupling_size_MHz": 0.649, "highest_NQR_line_MHz": 0.195}}}, "ground_state": {"method": "r²SCAN", "program": "dft", "energy_above_hull_meV_per_atom": 0, "magnetic_order": "ferromagnetic"}, "notes_on_the_results": {"notes": ["In 10²¹ V/m², Vzz comes out as +33.5 (asymmetry 0.00) at Am. That isn't given as a value, since the f shell may be partly filled, and this calculation can't be relied on for which of its orbitals are filled.", "By Löwdin's projections, Sb's p orbital along the axis of Vzz holds 1.43 electrons, and the two across it 1.37 each on average. These counts move charge from anions to cations, so they compare only between sites with like neighbours, and to about 0.03 electron. In our tests an imbalance of under 0.2 electron followed the gradient poorly.", "At Zn and O, a coarser mesh of k-points may change the gradient by up to a quarter, or by 0.04 × 10²¹ V/m² where it is small.", "The remaining notes are on the crystal's structure and ground state.", "Spin–orbit coupling takes the ground state's density of states at the Fermi level from 0.60 to 0.85 per eV per atom. So large a change may come from a sharp peak, and is then unreliable."]}, "run_times": {"this_property": ["r²SCAN single point with electric field gradients, 2 runs (8 atoms, spin-polarised): 48 s (1,152 k-points) and 67 s (2,352 k-points) on 16 vCPUs (Intel Xeon).", "r²SCAN single point (8 atoms, 576 k-points, spin-polarised): 2.2 min on 4 vCPUs (Intel Xeon).", "Together these used 40 vCPU-minutes."]}}